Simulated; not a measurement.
{"formula": "Sc3PtN", "space_group": "Cmcm", "property": "Bader charges", "method": {"name": "r²SCAN, with Bader's analysis of the density", "program": "our DFT code", "known_error": "In our tests on over 100 crystals, our DFT code's and VASP's mean charges of an element differed by 0.01 e in the median, and by about 0.3 e at most, in perchlorates, where our DFT code's match a calculation with all the electrons."}, "notes": ["Sites are numbered by element in the order of the structure's list, and are given only where an element's atoms differ by 0.05 e or more.", "A Bader charge is not an oxidation state: in a salt it's usually smaller, and in an alloy it also counts how the atoms share the space.", "Our own script averages the atoms' charges, and gives any maximum of the density on a bond between two like atoms of a non-metal or metalloid to those atoms.", "The values leave out spin–orbit coupling."], "caution": "Some of these results are doubtful; see the notes after them.", "values": {"mean_charges_e": null}, "structure": {"cell": {"a": 3.317, "b": 11.664, "c": 8.543}, "sites": [["Sc", "4c", 0, 0.0528, 0.25], ["Sc", "8f", 0, 0.3728, 0.0558], ["Pt", "4c", 0, 0.7439, 0.25], ["N", "4a", 0, 0, 0]], "relaxed_in": "r²SCAN", "starting_structure": "a calculated one from the Alexandria database"}, "ground_state": {"method": "r²SCAN", "program": "our DFT code", "energy_above_hull_meV_per_atom": 99, "magnetic_order": "ferromagnetic", "kind_of_order_is_decided_in_this_method": false}, "notes_on_the_results": {"notes": ["A run for this analysis departs from the ground state's: a moment differs by 0.55 μB. So one of the two isn't converged, or they are in different states. For that reason its figures, which follow, don't count as the crystal's values.", "Bader charges, in e, as each element's mean: Sc +1.53, Pt −2.49 and N −1.99.", "The density has maxima away from the nuclei, whose 0.10 electrons per formula unit belong to no atom.", "Where an element's atoms differ, their charges by site are: Sc1 +1.44 and Sc2 +1.57.", "The atoms' regions have mean volumes, in Å³, of: Sc 11.4, Pt 32.6 and N 15.0.", "The remaining notes are on the crystal's structure and ground state.", "The magnetic order is undecided, since a rougher run with opposed spins, which are slight within the atomic spheres, ended near or below parallel spins and wasn't followed up. DFT often gives a metal weak moments that the real one lacks, so this one's may not be real.", "The moments vanish in a run with spin–orbit coupling, so the magnetic order that is given may exist only without it."]}, "run_times": {"this_property": ["Our DFT code, r²SCAN single point with Bader charges, 2 runs (10 atoms, 600 k-points, spin-polarised): 54 to 80 s each on 16 vCPUs (Intel Xeon)."]}}